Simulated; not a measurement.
{"molecule": "AlMe2(NH2)", "what": "The cross section and rate for the ionisation of amidodimethylaluminium by electrons, with its polarisability, in the gas", "formula": "C2H8AlN", "ligands": {"Me": "methyl", "NH2": "amido"}, "about": "Each species is calculated as one molecule in vacuum, in its lowest form found. Molecules are chosen to fill series, and some have never been made.", "series": ["The ions of MMe2(NH2), in the gas", "The ions of Al(NH2)X2, in the gas", "The ions of AlMe2X, in the gas", "The ions of AlMeₙ(NH2), in the gas", "The ions of AlMe₃₋ₙ(NH2)ₙ, in the gas"], "method": {"structure": "The lowest form found of the neutral, a singlet, from starts that the learned potential OrbMol-v2 proposed. It was relaxed in ωB97X-D3(BJ), in PySCF.", "cross_section": "The binary-encounter-Bethe (BEB) model of Kim and Rudd (Phys. Rev. A 50, 3954), a formula with no fitted constant, on the binding and kinetic energies of Hartree–Fock orbitals from PySCF 2.15.1. Those are in def2-TZVP. The level with the largest share (99%) of the orbital that ωB97X-D3(BJ)'s ion lacks is moved to ωB97M-V's vertical ionisation energy, as is any that lies above that, and the others keep Hartree–Fock's energies, which are often too deep. The rates depend strongly on those levels, so they're rougher than the peak. It's the total over all the ions that a collision gives, but leaves out excitation followed by autoionisation. Orbitals of like energies are listed together. Atoms beyond Ne have that basis uncontracted, and SBKJC core potentials, after Huo and Kim (Chem. Phys. Lett. 319, 576). Ionisation from those cores is left out.", "on_G₀W₀'s_levels": "The same sum, on ωB97X-D3(BJ)'s orbitals in that basis, with their binding energies from PySCF's G₀W₀ (density-fitted, by analytic continuation), and with no level moved. Each estimates a band of the photoelectron spectrum, without spin–orbit coupling, though beyond about 20 eV a real band often breaks up into satellites. Levels that DFT puts deeper than 40 eV only keep DFT's energies, and are marked so. A level's make-up is Löwdin's, in the free atoms' orbitals.", "dipole_and_polarisability": "ωB97M-V without its VV10 term, in PySCF, with all electrons in x2c-TZVPPall and diffuse functions. The polarisability is the electronic part alone, from the dipole in small static fields."}, "checks_against_measurements": ["On 13 measured peak cross sections of main-group molecules (etchants, CO2 and halides of Si, Ga, Ge and Sn), BEB on Hartree–Fock's levels is off by a mean of 1.54 Å² (20.6%), and it misses the limits that were set beforehand (20% in values, 50% in their differences, and 85% of those with the right sign). Its mean signed error is -9.8%, and its largest is 3.71 Å². Its differences between related molecules are 38% off, and 10 of the 11 that are clearly not zero have the right sign. On those 13, BEB on G₀W₀'s levels is off by 22.7%, and misses the limits too. On 7 more (alcohols, oxides of nitrogen and C2H2), which are too few to judge, the two are off by 12.5% and 20.6%, or 16.1% and 19.5% with a rough value for SiMe4.", "The rates, and the cross sections away from the peak, aren't checked.", "On 240 measured photoelectron bands up to 20 eV, of 50 small closed-shell molecules with no metal (matched in order), G₀W₀ is off by a mean of 0.24 eV (1.6%) and at most 1.0 eV, which passes the limit of 3% that was set beforehand. On 58 measured first bands of closed shells, many with heavy atoms, G₀W₀ is off by a mean of 0.15 eV (1.3%) and at most 0.5 eV, which passes the limit of 3% that was set beforehand. Radicals' aren't checked.", "On 16 measured polarisabilities (of hydrides, halides, three metallocenes and OsO4), ωB97M-V is off by a mean of 0.31 Å³ (3.6%), which passes the limit of 6% that was set beforehand, as do its trends. It had no case like this one, so this counts as unchecked."], "vertical_ionisation_energy_eV": {"ωB97M-V": 9.67, "PBE0-D3(BJ)": 9.34, "r²SCAN-D4": 9.13, "B2GP-PLYP-D3(BJ)": 9.61, "CCSD(T)": 9.71}, "Hartree–Fock_orbitals_[binding_eV,kinetic_eV,electrons]": [[10.6, 27.5, 2], [10.6, 37.0, 2, "moved to the ionisation energy"], [12.2, 27.9, 2], [14.4, 25.1, 6], [14.6, 24.3, 2], [15.7, 31.5, 2], [17.1, 34.5, 2], [24.7, 32.0, 4], [29.8, 48.8, 2], [304.3, 435.9, 4], [422.1, 601.9, 2]], "BEB_cross_section_Å²": {"10 eV": 0.0425, "12 eV": 0.484, "15 eV": 1.61, "20 eV": 4.4, "30 eV": 8.16, "50 eV": 11.1, "70 eV": 11.6, "100 eV": 11.2, "200 eV": 8.69, "500 eV": 5.01, "1000 eV": 3.02}, "its_peak": {"eV": 70, "Å²": 11.6}, "BEB_rate_coefficient_for_Maxwellian_electrons_m³_per_s": {"kT = 2 eV": {"value": 2.8e-16, "with_the_methods'_highest_and_lowest_ionisation_energies": [2.7e-16, 3.3e-16]}, "kT = 3 eV": {"value": 2.3e-15, "with_the_methods'_highest_and_lowest_ionisation_energies": [2.3e-15, 2.6e-15]}, "kT = 5 eV": {"value": 1.6e-14, "with_the_methods'_highest_and_lowest_ionisation_energies": [1.5e-14, 1.7e-14]}, "kT = 10 eV": {"value": 8.2e-14, "with_the_methods'_highest_and_lowest_ionisation_energies": [8.2e-14, 8.4e-14]}}, "on_G₀W₀'s_levels": {"G₀W₀_levels_[binding_eV,kinetic_eV,electrons,make-up]": [[9.8, 37.7, 2, "91% N 2p"], [10.1, 28.2, 2, "77% C 2p"], [11.5, 30.0, 2, "56% C 2p"], [13.7, 25.6, 6, "58% C 2p, 38% H 1s"], [13.9, 24.6, 2, "60% C 2p, 35% H 1s"], [14.7, 30.5, 2, "58% N 2p"], [16.2, 35.1, 2, "64% N 2p, 32% H 1s"], [21.9, 32.8, 4, "51% C 2s, 39% H 1s"], [26.0, 49.6, 2, "62% N 2s, 28% H 1s"], [278.4, 435.5, 4, "99% C 1s", "DFT's"], [390.9, 601.4, 2, "100% N 1s", "DFT's"]], "BEB_cross_section_Å²": {"10 eV": 0.021, "12 eV": 0.584, "15 eV": 1.98, "20 eV": 5.03, "30 eV": 9.1, "50 eV": 12.1, "70 eV": 12.6, "100 eV": 12.0, "200 eV": 9.31, "500 eV": 5.35, "1000 eV": 3.21}, "its_peak": {"eV": 68, "Å²": 12.6}, "BEB_rate_coefficient_for_Maxwellian_electrons_m³_per_s": {"kT = 2 eV": 3.3e-16, "kT = 3 eV": 2.7e-15, "kT = 5 eV": 1.8e-14, "kT = 10 eV": 9.1e-14}, "agreement": "Its first level, at 9.82 eV, is 2% above ωB97M-V's vertical ionisation energy. Its peak is 8% above that on Hartree–Fock's levels, and its rate at kT = 3 eV is 17% above theirs."}, "in_ωB97M-V": {"dipole_moment_D": 0.51, "mean_polarisability_Å³": 9.21}, "atoms_in_ωB97X-D3(BJ)_Å": "Al 0.000 0.000 0.000; C -0.137 -1.941 0.189; H -0.497 -2.215 1.187; H -0.856 -2.359 -0.524; H 0.818 -2.449 0.032; C -1.535 1.197 0.181; H -1.264 2.250 0.068; H -2.301 0.972 -0.569; H -2.016 1.081 1.158; N 1.591 0.709 -0.352; H 2.444 0.185 -0.469; H 1.773 1.693 -0.464", "run_times": ["ωB97X-D3(BJ) relaxations of a neutral species, with its vibrations, and its single points in four functionals and with spin–orbit coupling, and its ions at that structure, its Hartree–Fock orbitals and its dipole in small fields, in PySCF (12 atoms): 381 s on 4 vCPUs (Intel Xeon).", "ωB97X-D3(BJ) single points of a neutral and its cation, with the neutral's Hartree–Fock orbitals and G0W0 levels, in PySCF (12 atoms): 24 s on 4 vCPUs (Intel Xeon)."]}